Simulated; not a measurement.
{"formula": "K2CuF4", "space_group": "Cmce", "property": "orbital make-up of the electronic states", "method": {"name": "r²SCAN+U (U = 3 eV on Cu), with Löwdin's projections of the states", "program": "our DFT code", "known_error": "In our tests on eleven compounds of Cr to Ni, VASP's U, which acts on other orbitals than our DFT code's, gave the d states 1 to 9 points more of the valence edge, in one made the lowest empty state another band's, and moved the d states' centre up by up to 0.4 eV and the anion's p down by up to 0.6 in the five where those were compared, while another choice of orbitals often changes a share by 10 to 60% of itself."}, "notes": ["Our DFT code projects the states on free atoms' orbitals, made orthogonal by Löwdin's method, and our own script averages over energy, so counts and shares are approximate.", "A shell's centre is the mean energy of the middle 80% of its filled states, over all its element's atoms, and its marks are the means around their 10% and 90% points. Its count includes its share of the bonds, so a formally empty shell has one too.", "What a shell has below the lowest energy that is counted, as in the 2s bands of N, O and F, is left out, so its count can be short.", "Energies are from the valence-band top, and states are counted down to −12 eV, or −17 for K 3p. A shell may have gaps between its marks, so its centre is a mean and needn't be a level. Weight in a distant band can pull a mark far out, and the centre too.", "The U lowers the filled states of the shell that it acts on and raises the empty ones, so these figures depend on its size.", "The shares of the highest filled and the lowest empty state are means over any states that are degenerate with them. Those within 0.3 eV can differ, since a flatter band nearby can outweigh that state.", "The rest of the states lies in shells that aren't named, such as most elements' outer s, or in no orbital, as between the atoms. Most metals' empty p shells aren't projected on, so their neighbours' counts and shares take in part of that weight.", "The remaining notes are on the crystal's structure and ground state.", "In our tests on five chlorides and bromides, the gap in r²SCAN with a U was up to 1.5 eV too narrow. We have tested no fluoride, whose gap may be several eV too narrow.", "r²SCAN+U can choose the wrong magnetic order, or give one to a crystal that really has none."], "caution": "The crystal's structure or ground state is in some doubt; see the notes after the results.", "values": {"filled_shells": {"K 3p": {"electrons_per_atom": 6.0, "centre_eV": -11.23, "lower_mark_eV": -11.4, "upper_mark_eV": -11.1}, "Cu 3d": {"electrons_per_atom": 9.1, "centre_eV": -2.83, "lower_mark_eV": -5.0, "upper_mark_eV": -0.8}, "F 2p": {"electrons_per_atom": 5.8, "centre_eV": -2.71, "lower_mark_eV": -4.6, "upper_mark_eV": -1.5}}, "shares_within_0.3_eV_of_the_valence_band_top_percent": {"Cu 3d": 59, "F 2p": 37, "the rest": 4}, "shares_within_0.3_eV_of_the_conduction_band_bottom_percent": {"Cu 3d": 77, "F 2p": 20, "the rest": 3}, "shares_of_the_highest_filled_state_percent": {"Cu 3d": 66, "F 2p": 28, "the rest": 7}, "shares_of_the_lowest_empty_state_percent": {"Cu 3d": 78, "F 2p": 19, "the rest": 3}, "other_spins_edge_below_the_valence_band_top_eV": 0.04, "other_spins_edge_above_the_conduction_band_bottom_eV": 2.24, "top_and_bottom_have_opposite_spins": false}, "structure": {"cell": {"a": 12.701, "b": 5.839, "c": 5.839}, "sites": [["K", "8d", 0.3582, 0, 0], ["Cu", "4a", 0, 0, 0], ["F", "8d", 0.1532, 0, 0], ["F", "8f", 0, 0.2304, 0.2304]], "relaxed_in": "r²SCAN+U (U = 3 eV on Cu)", "starting_structure": "a measured one from the Crystallography Open Database"}, "ground_state": {"method": "r²SCAN+U", "program": "our DFT code", "energy_above_hull_meV_per_atom": 0, "magnetic_order": "ferromagnetic", "kind_of_order_is_decided_in_this_method": false}, "notes_on_the_results": {"notes": ["The highest energy at which K 3p holds most of the states is −11.08 eV, and the next band begins 4.85 eV above that.", "The remaining notes are on the crystal's structure and ground state.", "The magnetic order is undecided, since the lowest states are too close to rank with confidence.", "The electrons with a U may settle in several states, and this is the lowest that a search found in this cell."]}, "run_times": {"this_property": ["Our DFT code, r²SCAN+U single point with density of states (14 atoms, 5×5×5 k-mesh, 1,210-point k-mesh for the density of states, spin-polarised): 49 s on 16 vCPUs (AMD EPYC)."]}}